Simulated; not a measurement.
{"subject": "A step of wet etching: the Ge–Si bond of GeH₃–SiH₃, attacked in water by H₃O⁺ (hydrolysis), with 3 further water molecules", "context": "The cluster is a free molecule that stands for one site of SiGe, with no lattice to hold it. The etchant is met in acid baths. Clusters and etchants are crossed systematically, so this needn't be a workable etch, and one step's rate isn't a film's etch rate.", "cluster_smiles": "[GeH3:1][SiH3:2]", "etchant_smiles": "[OH3+:3]", "numbered_atoms": "1 is the centre, 2 leaves it, and 3 or an atom like it attacks. Protons on N, O, S and halogens are free to move, so the names are of the starting forms.", "total_charge": 1, "method": {"search": "A learned potential (OrbMol-v2), with a correction for the solvent that we fitted to DFT, searched at random for the complexes, intermediates and saddles, with protons passing directly or by way of the other molecules. It kept only paths on which the named etchant breaks the named bond, though a water may bind the centre too, and which leave the cluster's other bonds whole. So an attack by another of the molecules, on another bond or on a capping group may be faster. Most of that search ran on a quicker network that we taught to copy the potential, which then refined the lowest. All structures are closed shells, so no path by way of radicals, or of the solid's own electrons and holes, was searched.", "structures_and_vibrations": "B3LYP-D4 in PySCF, in a C-PCM continuum of water with SMD's radii (but at least 2 Å for metals), then converged the lowest candidates, followed each saddle downhill to both its ends by relaxations in short steps, and gave the vibrations, by differences of its forces. Its basis is def2-SVP on H to F, and def2-TZVP on heavier atoms without the main groups' f functions, with diffuse functions on N, chalcogens and halogens. Every structure, vibration and energy here is from DFT or beyond. ", "energies": "Final energies are single points by PySCF, in the def2-TZVPD basis with density fitting, in SMD's continuum of water at 25 °C, with SMD18's radii for Br and I and at least 2 Å for each metal. Elements past Kr have def2's scalar-relativistic core potentials, and there is no other relativity, no spin–orbit coupling and no counterpoise correction. The second continuum is C-PCM, with 1.2 times the van der Waals radii (1.32 Å for H, and at least 2.4 Å for metals) and no surface tensions. The values in a vacuum are on the same structures. There most ions with two or more negative charges don't bind their last electrons, which only the basis holds in. CCSD(T) is a composite estimate of its basis limit in a vacuum, with ωB97M-V's solvation energy added: Hartree–Fock in quadruple zeta, MP2's correlation extrapolated from triple and quadruple zeta (both by PySCF), and Psi4's DLPNO-CCSD(T) less its local MP2 in triple zeta, with its normal cut-offs, but for a tight one on pairs and looser ones on triples. The bases are jun-cc-pV(n+d)Z for H, B to F and Al to Cl, cc-pwCVnZ for the d block, and aug-cc-pwCVnZ less its highest diffuse shell for the heavier p block, with core potentials from Cu on. The d block's outer cores and the heavier p block's d shells are correlated, and other cores are frozen. On 14 small reactions of ours, the local approximation was 0.014 eV (0.6% of their mean size) from canonical CCSD(T) on average, and at most 0.04 eV (3%), and bound every complex a little too weakly.", "charges_and_bond_orders": "Charges, Wiberg's bond orders (both in intrinsic atomic orbitals) and frontier levels are ωB97M-V's in SMD. Atoms are numbered by their lines in that point's own structure, and angles are in degrees.", "free_energies": "A free energy adds to each method's energy the zero-point and thermal terms of a rigid rotor and harmonic oscillator, with Grimme's free-rotor entropy for soft modes, at 1 mol/L. Each state is the lowest arrangement that was found for it, with no symmetry number or entropy of conformers, so values are for one bond. Changes of conformer and of hydrogen bonds, the moves of protons away from an intermediate's centre or within the reactants' and products' complexes, and a metal's uptake of water are all taken to be fast.", "barriers_and_rates": "The barrier is the largest rise in free energy along the path, from the separate reactants, their complex, or any intermediate that is reached before that rise's top. B3LYP-D4, with estimated thermal terms, judges which minima off the path are so reached. But where such a minimum seemed deep enough to raise the barrier, and its way in lay within about 30 kJ/mol of that top, ωB97M-V at 25 °C settles it for all methods. Every method's barrier is along the path that is lowest by ωB97M-V, which needn't be its own lowest. Rates are Eyring's, with no tunnelling or recrossing. The continuum is that of pure water at 25 °C at every temperature, which is a rough stand-in for a hot or concentrated bath, and its own entropy is counted in the energy. Bringing molecules together costs a gas's entropy here, so a barrier from the separate reactants probably grows too fast with temperature, by roughly 15 kJ/mol in 100 K, and these rates give no reliable activation energy."}, "known_errors": "These calculations missed their check against measurements, in every method. On 31 measured rates of molecules in water, ωB97M-V's barriers are 13 kJ/mol (17%) off on average, which is over a hundredfold in rate. It orders 49 of 53 clearly different pairs of molecules' rates rightly, but its differences are about as far off as the measured ones are large. Against 19 etch rates of Si, Ge and their compounds, each taken as one site's barrier, it's 27 kJ/mol (30%) off, and orders only 16 of 21 clear pairs rightly, so it doesn't predict selectivities. Its 22 activation energies are 30 kJ/mol (51%) too low on average. No molecule tested an oxidation, fluoride's attack on Si, or any bond of Si or Ge but Si–O, and nothing tested HfO₂, ZrO₂, a low-k film or any III–V compound but AlN. For bonds of Ge, ωB97M-V rightly makes SiGe slower than Si in TMAH, but with a barrier 40 kJ/mol (46%) too high. That of Ge in H₂O₂ is 57 (83%) too high, which wrongly makes it slower than Si there, though it really etches far faster. Water's own path also runs in such a bath, so a barrier above water's doesn't mean that this etchant slows the step. In our own tests, three new searches in place of the one, with an earlier and less thorough way of following them up, moved 102 barriers by 4 kJ/mol (6%) on average, 13 of them by over 10, and by at most 26. Converging and vibrating the structures again in a triple-zeta basis on every atom moved 21 smaller cases' barriers by 1.2 kJ/mol (1.4%) on average, and by at most 4. The forces leave out the grid's response. Adding it, on a finer grid, moved 34 structures' free energies by 0.3 kJ/mol on average (0.4% of a typical barrier), and by at most 3.", "separate_reactants": {"about": "The zero of every level is the cluster alone at 1 mol/L, and the etchant together with its waters at 1 mol/L, each in the continuum.", "cluster": {"centre": "Ge2", "centre's_charge": 0.23, "centre's_neighbours": [{"atoms": "Ge2–Si1", "group": "SiH₃, which leaves", "length_ang": 2.39, "bond_order": 1.01, "charge": 0.43}, {"atoms": "Ge2–H6", "group": "H", "length_ang": 1.542, "bond_order": 0.97, "charge": -0.09, "angle_from_the_leaving_atom": 111}, {"atoms": "Ge2–H7", "group": "H", "length_ang": 1.542, "bond_order": 0.97, "charge": -0.09, "angle_from_the_leaving_atom": 111}, {"atoms": "Ge2–H8", "group": "H", "length_ang": 1.542, "bond_order": 0.97, "charge": -0.09, "angle_from_the_leaving_atom": 111}], "highest_filled_eV": -10.049, "lowest_empty_eV": 1.314}, "etchant_with_its_waters": {"molecules": "H₃O⁺ + 3 H₂O", "highest_filled_eV": -12.24, "imaginary_modes_counted_as_real_per_cm": ["30i"]}}, "mechanism": "direct: no adduct of the new group was found to lie on the path", "lowest_path_found": [{"point": "the reactants' complex", "molecules": "GeSiH₆ + H₃O⁺ + 3 H₂O", "free_energy_at_25_C_kJ_per_mol": {"ωB97M-V": 33.2, "PBE0-D3(BJ)": 30.5, "r²SCAN-D4": 33.1, "LC-ωPBE-D3(BJ)": 31.6, "CCSD(T)": 35.3, "ωB97M-V in C-PCM": 48.0}, "energy_without_thermal_terms_by_ωB97M-V_kJ_per_mol": -20.0, "centre": "Ge1", "centre's_charge": 0.22, "centre's_neighbours": [{"atoms": "Ge1–Si2", "group": "SiH₃, which leaves", "length_ang": 2.391, "bond_order": 1.01, "charge": 0.43}, {"atoms": "Ge1–H7", "group": "H", "length_ang": 1.542, "bond_order": 0.97, "charge": -0.09, "angle_from_the_leaving_atom": 111}, {"atoms": "Ge1–H8", "group": "H", "length_ang": 1.543, "bond_order": 0.97, "charge": -0.08, "angle_from_the_leaving_atom": 110}, {"atoms": "Ge1–H9", "group": "H", "length_ang": 1.543, "bond_order": 0.97, "charge": -0.09, "angle_from_the_leaving_atom": 111}]}, {"point": "saddle 1", "what": "Between the two ends of its descents, Ge1–O4 forms, Ge1–Si2 breaks, H19 moves from O5 to O6 and H20 moves from O6 to Si2.", "unstable_mode_per_cm": "1424i", "that_mode_mostly_changes": ["O6–H20", "Si2–H20"], "free_energy_at_25_C_kJ_per_mol": {"ωB97M-V": 203.7, "PBE0-D3(BJ)": 195.3, "r²SCAN-D4": 187.7, "LC-ωPBE-D3(BJ)": 209.6, "CCSD(T)": 215.3, "ωB97M-V in C-PCM": 208.0}, "energy_without_thermal_terms_by_ωB97M-V_kJ_per_mol": 155.5, "centre": "Ge1", "centre's_charge": 0.58, "centre's_neighbours": [{"atoms": "Ge1–Si2", "group": "SiH₃, which leaves", "length_ang": 2.78, "bond_order": 0.43, "charge": 0.28}, {"atoms": "Ge1–O4", "group": "OH₂", "length_ang": 2.196, "bond_order": 0.29, "charge": -0.7, "hydrogen_bonds_accepted": 0, "angle_from_the_leaving_atom": 166}, {"atoms": "Ge1–H7", "group": "H", "length_ang": 1.523, "bond_order": 0.95, "charge": -0.07, "angle_from_the_leaving_atom": 99}, {"atoms": "Ge1–H8", "group": "H", "length_ang": 1.524, "bond_order": 0.95, "charge": -0.07, "angle_from_the_leaving_atom": 98}, {"atoms": "Ge1–H9", "group": "H", "length_ang": 1.528, "bond_order": 0.93, "charge": -0.06, "angle_from_the_leaving_atom": 77}], "other_changing_bonds": [{"atoms": "Si2–H20", "length_ang": 1.847, "bond_order": 0.43}, {"atoms": "O6–H19", "length_ang": 1.02, "bond_order": 0.67}, {"atoms": "O6–H20", "length_ang": 1.278, "bond_order": 0.36}]}, {"point": "the products' complex", "molecules": "GeH₅O⁺ + SiH₄ + 3 H₂O", "free_energy_at_25_C_kJ_per_mol": {"ωB97M-V": 24.2, "PBE0-D3(BJ)": 37.6, "r²SCAN-D4": 31.9, "LC-ωPBE-D3(BJ)": 31.6, "CCSD(T)": 31.1, "ωB97M-V in C-PCM": 33.0}, "energy_without_thermal_terms_by_ωB97M-V_kJ_per_mol": -20.1, "centre": "Ge1", "centre's_charge": 0.84, "centre's_neighbours": [{"atoms": "Ge1–Si2", "group": "SiH₄, which leaves", "length_ang": 4.323, "bond_order": 0, "charge": 0.57}, {"atoms": "Ge1–O6", "group": "OH₂", "length_ang": 1.891, "bond_order": 0.6, "charge": -0.69, "hydrogen_bonds_accepted": 0}, {"atoms": "Ge1–H7", "group": "H", "length_ang": 1.528, "bond_order": 0.95, "charge": -0.08}, {"atoms": "Ge1–H8", "group": "H", "length_ang": 1.528, "bond_order": 0.96, "charge": -0.07}, {"atoms": "Ge1–H9", "group": "H", "length_ang": 1.526, "bond_order": 0.96, "charge": -0.07}], "imaginary_modes_counted_as_real_per_cm": ["15i"]}], "barrier": {"at_25_C_kJ_per_mol": {"ωB97M-V": 203.7, "PBE0-D3(BJ)": 195.3, "r²SCAN-D4": 187.7, "LC-ωPBE-D3(BJ)": 209.6, "CCSD(T)": 215.3, "ωB97M-V in C-PCM": 208.0}, "range_over_the_methods_kJ_per_mol": 27.6, "that_range_as_percent_of_ωB97M-V's_barrier": 14, "by_ωB97M-V_it_runs": "from the separate reactants to saddle 1", "its_parts_by_ωB97M-V_kJ_per_mol": {"energy_in_a_vacuum": 144.2, "the_continuum": 11.2, "zero_point_energy": -2.0, "thermal_enthalpy": -1.7, "minus_T_times_entropy": 51.9}, "the_same_rise_by_the_structures'_B3LYP-D4_kJ_per_mol": 206.2}, "rates": [{"celsius": 25, "barrier_by_ωB97M-V_kJ_per_mol": 203.7, "log10_of_the_rate_per_second_with_1_mol_per_L_of_etchant": {"ωB97M-V": -22.9, "PBE0-D3(BJ)": -21.4, "r²SCAN-D4": -20.1, "LC-ωPBE-D3(BJ)": -23.9, "CCSD(T)": -24.9, "ωB97M-V in C-PCM": -23.7}, "log10_of_the_dilute_rate_constant_from_the_separate_reactants_by_ωB97M-V_L_per_mol_s": -22.9}, {"celsius": 80, "barrier_by_ωB97M-V_kJ_per_mol": 212.9, "log10_of_the_rate_per_second_with_1_mol_per_L_of_etchant": {"ωB97M-V": -18.6, "PBE0-D3(BJ)": -17.4, "r²SCAN-D4": -16.3, "LC-ωPBE-D3(BJ)": -19.5, "CCSD(T)": -20.3, "ωB97M-V in C-PCM": -19.3}}, {"celsius": 160, "barrier_by_ωB97M-V_kJ_per_mol": 226.1, "log10_of_the_rate_per_second_with_1_mol_per_L_of_etchant": {"ωB97M-V": -14.3, "PBE0-D3(BJ)": -13.3, "r²SCAN-D4": -12.4, "LC-ωPBE-D3(BJ)": -15.0, "CCSD(T)": -15.7, "ωB97M-V in C-PCM": -14.8}}], "another_path": {"mechanism": "dissociative: the bond breaks before the new group binds", "points": ["the reactants' complex", {"point": "saddle 2", "what": "Between the two ends of its descents, Ge1–Si2 breaks and H19 moves from O5 to Si2.", "unstable_mode_per_cm": "1201i", "that_mode_mostly_changes": ["O5–H19", "Si2–H19"], "free_energy_at_25_C_kJ_per_mol": {"ωB97M-V": 208.8, "PBE0-D3(BJ)": 202.4, "r²SCAN-D4": 195.9, "LC-ωPBE-D3(BJ)": 212.7, "CCSD(T)": 213.2, "ωB97M-V in C-PCM": 212.6}, "energy_without_thermal_terms_by_ωB97M-V_kJ_per_mol": 164.9, "centre": "Ge1", "centre's_charge": 0.51, "centre's_neighbours": [{"atoms": "Ge1–Si2", "group": "SiH₃, which leaves", "length_ang": 2.649, "bond_order": 0.47, "charge": 0.6}, {"atoms": "Ge1–H7", "group": "H", "length_ang": 1.533, "bond_order": 0.93, "charge": -0.05, "angle_from_the_leaving_atom": 82}, {"atoms": "Ge1–H8", "group": "H", "length_ang": 1.525, "bond_order": 0.97, "charge": -0.04, "angle_from_the_leaving_atom": 112}, {"atoms": "Ge1–H9", "group": "H", "length_ang": 1.525, "bond_order": 0.97, "charge": -0.04, "angle_from_the_leaving_atom": 113}, {"atoms": "Ge1–H19", "group": "H", "length_ang": 1.866, "bond_order": 0.35, "charge": 0.14, "angle_from_the_leaving_atom": 42}], "other_changing_bonds": [{"atoms": "Si2–H19", "length_ang": 1.785, "bond_order": 0.4}, {"atoms": "O5–H19", "length_ang": 1.486, "bond_order": 0.19}]}, {"point": "intermediate 1", "what": "an intermediate with the bond broken and nothing in its place", "molecules": "GeH₃⁺ + SiH₄ + 4 H₂O", "free_energy_at_25_C_kJ_per_mol": {"ωB97M-V": 153.0, "PBE0-D3(BJ)": 167.9, "r²SCAN-D4": 163.7, "LC-ωPBE-D3(BJ)": 168.3, "CCSD(T)": 157.9, "ωB97M-V in C-PCM": 164.7}, "energy_without_thermal_terms_by_ωB97M-V_kJ_per_mol": 107.2, "centre": "Ge1", "centre's_charge": 0.73, "centre's_neighbours": [{"atoms": "Ge1–Si2", "group": "SiH₄, which leaves", "length_ang": 3.083, "bond_order": 0.17, "charge": 0.81}, {"atoms": "Ge1–H7", "group": "H", "length_ang": 1.521, "bond_order": 0.97, "charge": -0.03, "angle_from_the_leaving_atom": 115}, {"atoms": "Ge1–H8", "group": "H", "length_ang": 1.524, "bond_order": 0.97, "charge": -0.03, "angle_from_the_leaving_atom": 89}, {"atoms": "Ge1–H9", "group": "H", "length_ang": 1.524, "bond_order": 0.97, "charge": -0.03, "angle_from_the_leaving_atom": 90}]}, {"point": "held point 1", "what": "No lower saddle was found for this part, in which Ge1–O6 forms. In its place this is the structure relaxed with Ge1–O6 held apart, from which DFT falls to the bonded side when it's let go.", "force_left_on_that_bond_eV_per_ang": 0.04, "free_energy_at_25_C_kJ_per_mol": {"ωB97M-V": 157.1, "PBE0-D3(BJ)": 173.0, "r²SCAN-D4": 169.7, "LC-ωPBE-D3(BJ)": 170.7, "CCSD(T)": 163.3, "ωB97M-V in C-PCM": 175.1}, "energy_without_thermal_terms_by_ωB97M-V_kJ_per_mol": 116.5, "centre": "Ge1", "centre's_charge": 0.72, "centre's_neighbours": [{"atoms": "Ge1–Si2", "group": "SiH₄, which leaves", "length_ang": 3.12, "bond_order": 0.16, "charge": 0.81}, {"atoms": "Ge1–O6", "group": "OH₂", "length_ang": 3.659, "bond_order": 0, "charge": -0.76, "hydrogen_bonds_accepted": 1, "angle_from_the_leaving_atom": 161}, {"atoms": "Ge1–H7", "group": "H", "length_ang": 1.525, "bond_order": 0.97, "charge": -0.03, "angle_from_the_leaving_atom": 86}, {"atoms": "Ge1–H8", "group": "H", "length_ang": 1.52, "bond_order": 0.97, "charge": -0.03, "angle_from_the_leaving_atom": 97}, {"atoms": "Ge1–H9", "group": "H", "length_ang": 1.523, "bond_order": 0.97, "charge": -0.03, "angle_from_the_leaving_atom": 111}]}, "the products' complex"], "barrier_at_25_C_kJ_per_mol": {"ωB97M-V": 208.8, "PBE0-D3(BJ)": 202.4, "r²SCAN-D4": 195.9, "LC-ωPBE-D3(BJ)": 212.7, "CCSD(T)": 213.2, "ωB97M-V in C-PCM": 212.6}}, "net_reaction": {"about": "That bond's reaction with the neutral reagent, between separate molecules in the continuum with no explicit water, each at 1 mol/L but for water, which is pure. Against eight measured equilibria, ωB97M-V's net reactions are 28 kJ/mol (109%) too favourable for the four in which HF replaces a borate's OH, and 6 (47%) off on average for the rest.", "smiles": "O + [SiH3][GeH3] >> [OH][GeH3] + [SiH4]", "free_energy_at_25_C_kJ_per_mol": {"ωB97M-V": -11.3, "PBE0-D3(BJ)": 3.7, "r²SCAN-D4": -5.9, "LC-ωPBE-D3(BJ)": -3.1, "CCSD(T)": -4.5, "ωB97M-V in C-PCM": -10.2}, "energy_without_thermal_terms_by_ωB97M-V_kJ_per_mol": 4.8}, "other_saddles_or_held_points": {"about": "These are the structures' own B3LYP-D4 energies, with no thermal terms, above the reactants' complex. None is on the paths above.", "list": [{"between": ["the reactants' complex", "a side reaction's product"], "is_a_saddle": true, "energy_kJ_per_mol": 172.2, "changing_bonds_ang": ["Ge–Si 2.65", "Ge–H 1.87", "Si–O 2.86", "O–H 1.49"]}, {"between": ["the reactants' complex", "an intermediate with the bond broken and a new group on the centre"], "is_a_saddle": false, "energy_kJ_per_mol": 244.1, "changing_bonds_ang": ["Ge–Si 4.71"]}]}, "starts_in_the_search": 9461, "series": ["Ge–SiH₃, with H or SiH₃ on the centre, in which what changes is the number of SiH₃ groups on the centre", "Ge–SiH₃, with H or OH on the centre, in which what changes is the number of OH groups on the centre", "Ge–SiH₃, with H or F on the centre, in which what changes is the number of F groups on the centre", "MH₃–M′H₃, in which what changes is the elements M and M′", "GeH₃–SiH₃ with each etchant"], "structures_ang": {"the separate cluster": ["Si -0.064 -1.006 -0.659", "Ge 0.063 0.990 0.649", "H -1.444 -1.201 -1.174", "H 0.865 -0.924 -1.816", "H 0.305 -2.189 0.162", "H -0.323 2.220 -0.197", "H 1.495 1.201 1.182", "H -0.896 0.911 1.854"], "the reactants' complex": ["Ge 1.534 0.111 1.275", "Si -0.315 1.036 2.476", "O 1.306 -1.439 -2.358", "O -1.764 -1.648 0.357", "O -0.980 -0.410 -1.766", "O -0.622 2.105 -1.333", "H 1.199 -1.287 0.719", "H 2.758 -0.029 2.205", "H 1.935 1.016 0.091", "H -0.795 0.074 3.501", "H 0.106 2.286 3.163", "H -1.438 1.357 1.560", "H -1.265 2.458 -0.696", "H 1.912 -1.289 -1.613", "H 1.735 -1.022 -3.122", "H -2.342 -2.402 0.154", "H -1.301 -0.891 -0.922", "H -0.853 0.584 -1.559", "H -0.067 -0.799 -2.016", "H -0.983 -2.035 0.787", "H 0.241 2.224 -0.903"], "saddle 1": ["Ge 0.653 -0.907 0.530", "Si 3.038 -0.423 -0.815", "O -2.873 0.119 1.179", "O -0.939 -1.621 1.863", "O -1.680 1.648 -0.855", "O 0.840 1.554 -1.478", "H 0.482 0.445 1.210", "H -0.193 -1.273 -0.683", "H 1.594 -1.949 1.133", "H 3.644 0.427 -1.883", "H 3.165 -1.835 -1.270", "H 3.880 -0.254 0.402", "H -2.055 1.111 -0.118", "H -3.691 -0.269 0.826", "H -3.162 0.678 1.919", "H -1.205 -2.540 1.692", "H -1.740 -1.060 1.673", "H -1.956 2.560 -0.673", "H -0.143 1.565 -1.205", "H 1.487 0.562 -0.999", "H 0.857 1.464 -2.447"], "the products' complex": ["Ge -0.113 -1.739 -2.311", "Si -0.461 -1.524 1.993", "O 0.246 2.219 1.302", "O -1.565 1.472 -0.658", "O 2.039 0.667 -0.118", "O 0.220 0.047 -1.787", "H -1.259 -2.202 -1.412", "H -0.484 -1.590 -3.785", "H 1.234 -2.404 -2.043", "H -1.596 -0.904 1.270", "H 0.124 -0.538 2.935", "H -0.944 -2.704 2.753", "H 0.041 1.968 2.218", "H 0.471 3.163 1.345", "H 1.495 1.211 0.501", "H -1.016 1.823 0.084", "H -1.823 2.249 -1.179", "H 2.379 -0.072 0.411", "H 1.006 0.213 -1.136", "H -0.566 0.597 -1.404", "H 0.573 -1.953 1.021"], "saddle 2": ["Ge 0.386 0.123 -3.067", "Si -1.011 -1.306 -1.327", "O 1.679 -0.730 1.731", "O -1.247 1.966 1.158", "O 0.802 0.960 -0.244", "O -0.626 0.132 3.091", "H -0.346 -0.789 -4.059", "H 1.883 -0.142 -2.952", "H -0.049 1.584 -3.115", "H -1.033 -1.236 0.147", "H -2.313 -0.955 -1.928", "H -0.456 -2.583 -1.819", "H 2.525 -0.561 2.177", "H 0.175 -0.259 2.674", "H 1.715 -1.662 1.463", "H -1.130 2.857 1.520", "H 0.057 1.426 0.236", "H 1.215 0.373 0.439", "H 0.141 0.053 -1.218", "H -1.112 1.351 1.924", "H -1.254 -0.602 3.169"], "intermediate 1": ["Ge 0.968 0.536 -2.150", "Si -2.004 -0.230 -1.853", "O 2.272 0.452 1.825", "O -0.054 1.793 1.208", "O 1.066 -1.926 1.139", "O -1.300 -0.621 0.802", "H 1.819 0.247 -0.923", "H 1.074 -0.410 -3.340", "H 0.572 1.979 -2.437", "H -2.744 0.749 -1.047", "H -2.245 -1.662 -1.634", "H -1.995 0.122 -3.289", "H -0.512 -1.201 0.962", "H -0.492 -0.035 -1.442", "H 1.475 1.018 1.672", "H 2.476 0.549 2.767", "H -0.455 2.306 1.926", "H 1.576 -1.135 1.446", "H 1.118 -2.563 1.867", "H -0.615 0.985 1.120", "H -2.002 -0.954 1.380"], "held point 1": ["Ge -0.532 0.508 1.238", "Si -2.125 -2.171 1.089", "O 1.719 1.513 -1.758", "O 1.393 -1.163 -1.301", "O -1.277 -1.768 -1.526", "O 1.836 3.184 0.451", "H -1.465 0.872 2.387", "H -0.883 1.021 -0.149", "H 0.930 0.244 1.575", "H -3.259 -1.589 0.362", "H -0.924 -1.153 1.013", "H -2.358 -2.189 2.550", "H 1.767 2.099 -0.965", "H 1.541 -0.191 -1.420", "H 2.523 1.705 -2.262", "H -1.706 -0.978 -1.887", "H 1.682 -1.352 -0.395", "H -1.526 -3.423 0.607", "H -0.317 -1.532 -1.478", "H 1.006 3.665 0.590", "H 1.975 2.697 1.279"]}, "run_times": ["search by a learned potential (OrbMol-v2) plus a model of solvation, 2 runs (13 to 21 atoms): 310 to 1,076 s each on 16 vCPUs (AMD EPYC, Intel Xeon).", "convergence of saddles, with the descents to their ends, by B3LYP-D4 in C-PCM water, in PySCF, 6 runs (21 atoms): 75 to 2,002 s each on 8 vCPUs (AMD EPYC, Intel Xeon).", "relaxation of the lowest candidates by B3LYP-D4 in C-PCM water, in PySCF, 3 runs (21 atoms): 258 to 324 s each on 8 vCPUs (AMD EPYC).", "vibrations by B3LYP-D4 in C-PCM water, in PySCF, 6 runs (21 atoms): 287 to 340 s each on 16 vCPUs (AMD EPYC).", "search by a learned potential (OrbMol-v2) plus a model of solvation, 4 runs (3 to 8 atoms): 10 to 20 s each on 4 vCPUs (AMD EPYC).", "relaxation of the lowest candidates by B3LYP-D4 in C-PCM water, in PySCF, 5 runs (3 to 13 atoms): 14 to 107 s each on 4 vCPUs (AMD EPYC).", "vibrations by B3LYP-D4 in C-PCM water, in PySCF, 5 runs (3 to 13 atoms): 7 to 149 s each on 4 vCPUs (AMD EPYC, Intel Xeon).", "def2-TZVPD single points in PySCF, in four functionals in SMD water, and in ωB97M-V also in C-PCM and a vacuum, 11 runs (3 to 21 atoms): 18 to 315 s each on 4 vCPUs (AMD EPYC, Intel Xeon)."]}